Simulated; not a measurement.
{"formula": "U3Pt3Sn4", "space_group": "I-43d", "property": "Bader charges", "method": {"name": "r²SCAN, with Bader's analysis of the density", "program": "our DFT code", "known_error": "In our tests on over 100 crystals, our DFT code's and VASP's mean charges of an element differed by 0.01 e in the median, and by about 0.3 e at most, in perchlorates, where our DFT code's match a calculation with all the electrons."}, "notes": ["A Bader charge is not an oxidation state: in a salt it's usually smaller, and in an alloy it also counts how the atoms share the space.", "Our own script averages the atoms' charges, and gives any maximum of the density on a bond between two like atoms of a non-metal or metalloid to those atoms.", "Electrons between the atoms, as in an electride, count as an atom's unless the density has a maximum there.", "The values leave out spin–orbit coupling.", "The remaining notes are on the crystal's structure and ground state.", "A partly filled 5f shell has several states in r²SCAN, and a calculation can end in one that is up to 0.1 eV per atom above the lowest, with another gap and another ranking of the magnetic orders. In our tests, r²SCAN's volumes for metals with moments on uranium ran from 4% too small to 7% too large.", "DFT can miss strong correlation in the 5f bands of uranium, so the real states at the Fermi level may be quite different.", "r²SCAN can give a metal moments that are too large, or that the real one lacks, and can choose the wrong order."], "caution": "The crystal's structure or ground state is in some doubt; see the notes after the results.", "values": {"mean_charges_e": {"U": 1.57, "Pt": -1.59, "Sn": 0.01}, "mean_basin_volumes_Å3": {"U": 22.0, "Pt": 24.6, "Sn": 23.9}}, "structure": {"cell": {"a": 9.802}, "sites": [["U", "12a", 0.375, 0, 0.25], ["Pt", "12b", 0.875, 0, 0.25], ["Sn", "16c", 0.0848, 0.0848, 0.0848]], "relaxed_in": "r²SCAN", "starting_structure": "a calculated one from the Materials Project"}, "ground_state": {"method": "r²SCAN", "program": "our DFT code", "energy_above_hull_meV_per_atom": 16, "magnetic_order": "antiferromagnetic"}, "notes_on_the_results": {"notes": ["The remaining notes are on the crystal's structure and ground state.", "The ground state's moments on uranium are the spins alone, without the orbital moments that spin–orbit coupling brings. The real moments on uranium, and their order, may be quite different, and in many such metals they vanish.", "A distortion to a lower symmetry strains the crystal by up to 0.2% and shifts atoms by up to 0.02 Å, which is averaged out in the structure that is given."]}, "run_times": {"this_property": ["Our DFT code, r²SCAN single point with Bader charges, with its SCF unconverged (20 atoms, 6×6×6 k-mesh, spin-polarised): 32 min on 16 vCPUs (AMD EPYC).", "Our DFT code, r²SCAN single point with Bader charges (20 atoms, 6×6×6 k-mesh, spin-polarised): 41 min on 32 vCPUs (AMD EPYC).", "Together these used 30 vCPU-hours."]}}